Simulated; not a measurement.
{"formula": "NdBi2O4I", "space_group": "P4/mmm", "property": "lattice thermal conductivity", "of": {"temperature_K": 300}, "method": {"name": "the phonons' Boltzmann equation with three-phonon, four-phonon and isotope scattering, and wave-like tunnelling between branches, on forces from r²SCAN", "program": "Our DFT code, phono3py 4.13 and FourPhonon 1.3, with our own scripts for the force constants", "known_error": "In our test of r²SCAN near 300 K on 44 crystals that are bonded in three dimensions, it lay typically 13% above single crystals' measured values and 50% above polycrystals', and one in ten was off by a factor of 2."}, "notes": ["The conductivity is a mean over directions, for the perfect lattice as it is at 0 K, whether or not that survives to this temperature.", "The force constants were fitted to the forces in 90 randomly displaced supercells, with Born charges found by perturbation theory in our DFT code with r²SCAN.", "The strongest bonds set the cubic forces' share, which says little of a loosely held atom.", "The carriers' medians are weighted by the heat that each mode carries, and that of the free path needn't be the product of the other two. These medians follow whichever modes still carry the heat, so more scattering can raise them.", "The carriers' speed along a direction is only its part that way, and the figures that name no direction are of the mean.", "Branches are counted from the lowest at each wavevector.", "The phonons' mesh has 1,125 wavevectors, and a listed mode's share of the heat is that of all its equivalent wavevectors together. The modes nearest Γ also stand for the longer waves that the mesh misses, so their shares, and those of the lowest frequencies, depend on the mesh. The four-phonon rates are sampled at random, so the lifetime and share of a mode that is scattered mostly that way can be far off.", "Tunnelling between branches is in the conductivity, and is left out of the shares of the heat and of the medians.", "The 4f levels of Nd, which scatter phonons and hold heat in a real crystal, are left out.", "Wavevectors q are in the reciprocal axes of the conventional cell.", "The vibrations are calculated without spin–orbit coupling, which can shift them with such heavy atoms.", "Our tests of these vibrations against measurement had no crystal with a partly filled 4f shell in the core.", "The remaining notes are on the crystal's structure and ground state.", "Nd is calculated as trivalent, with its 4f electrons held in the core, so their moment and levels are left out. Its PAW file is pslibrary's, regenerated with an added f projector that was set by agreement with VASP.", "The gap in r²SCAN is typically 20 to 30% too narrow, by our tests.", "With spin–orbit coupling a gap in r²SCAN is usually too narrow, so it needn't be nearer the real one than the gap without.", "The ground state's values with spin–orbit coupling are our DFT code's without it, plus the changes that VASP finds in r²SCAN, since our DFT code can't add it with our PAW files that hold 4f electrons in the core."], "caution": "The crystal's structure or ground state is in some doubt; see the notes after the results.", "structure": {"cell": {"a": 3.978, "c": 9.744}, "sites": [["Nd", "1a", 0, 0, 0], ["Bi", "2h", 0.5, 0.5, 0.2587], ["O", "4i", 0, 0.5, 0.1499], ["I", "1b", 0, 0, 0.5]], "relaxed_in": "r²SCAN", "starting_structure": "a measured one from the Crystallography Open Database"}, "values": {"conductivity_W_per_m_K": 5.3, "conductivity_by_axis_W_per_m_K": {"a": 7.2, "b": 7.2, "c": 1.5}, "isotopically_pure_conductivity_W_per_m_K": 5.3, "conductivity_in_100_nm_grains_W_per_m_K": 4.0, "conductivity_by_axis_within_one_100_nm_grain_W_per_m_K": {"a": 5.6, "b": 5.6, "c": 0.8}, "frequency_below_which_heat_is_carried_in_100_nm_grains_cm-1": {"50%": 70, "90%": 288}, "percent_of_heat_by_the_lowest_three_branches_in_100_nm_grains": 45, "lattice_thermal_diffusivity_mm2_per_s": 2.8, "isochoric_heat_capacity_MJ_per_m3_K": 1.87, "heat_carriers": {"median_free_path_nm": 19, "median_speed_km_per_s": 1.9, "median_lifetime_ps": 12, "percent_of_heat_capacity_that_carries_half_the_heat": 4.3}, "heat_carriers_along_the_best_direction": {"median_speed_km_per_s": 1.6, "median_lifetime_ps": 11, "percent_of_heat_capacity_that_carries_half_the_heat": 3.3}, "heat_carriers_along_the_worst_direction": {"median_speed_km_per_s": 1.7, "median_lifetime_ps": 42, "percent_of_heat_capacity_that_carries_half_the_heat": 0.09}, "frequency_below_which_heat_is_carried_cm-1": {"50%": 61, "90%": 233}, "percent_of_heat_by_frequency_cm-1": {"0 to 50": 40, "50 to 100": 40, "100 to 150": 7, "150 to 200": 3, "200 to 250": 1, "250 to 300": 3, "300 to 350": 3, "over 350": 3}, "percent_of_heat_by_branch": {"1": 15, "2": 24, "3": 17, "4": 6, "5": 6, "6": 6, "7 to 24": 27}, "modes_that_carry_the_most_heat": [{"branch": 2, "at": "q = (1/15, 0, 0)", "equivalent_wavevectors": 4, "frequency_cm-1": 16, "speed_km_per_s": 2.8, "lifetime_ps": 150, "percent_of_heat": 3.6}, {"branch": 1, "at": "q = (1/15, 0, 1/5)", "equivalent_wavevectors": 8, "frequency_cm-1": 19, "speed_km_per_s": 2.1, "lifetime_ps": 100, "percent_of_heat": 2.8}, {"branch": 3, "at": "q = (1/15, 0, 0)", "equivalent_wavevectors": 4, "frequency_cm-1": 24, "speed_km_per_s": 4.3, "lifetime_ps": 45, "percent_of_heat": 2.6}, {"branch": 3, "at": "q = (1/15, 1/15, 1/5)", "equivalent_wavevectors": 8, "frequency_cm-1": 39, "speed_km_per_s": 3.5, "lifetime_ps": 24, "percent_of_heat": 1.6}, {"branch": 3, "at": "q = (1/15, 1/15, 0)", "equivalent_wavevectors": 4, "frequency_cm-1": 36, "speed_km_per_s": 4.1, "lifetime_ps": 35, "percent_of_heat": 1.6}, {"branch": 3, "at": "q = (0, 0, 1/5)", "equivalent_wavevectors": 2, "frequency_cm-1": 23, "speed_km_per_s": 3.1, "lifetime_ps": 74, "percent_of_heat": 1.4}, {"branch": 2, "at": "q = (1/15, 1/15, 0)", "equivalent_wavevectors": 4, "frequency_cm-1": 18, "speed_km_per_s": 2.2, "lifetime_ps": 100, "percent_of_heat": 1.4}, {"branch": 3, "at": "q = (1/15, 0, 1/5)", "equivalent_wavevectors": 8, "frequency_cm-1": 30, "speed_km_per_s": 3.2, "lifetime_ps": 21, "percent_of_heat": 1.3}], "heat_capacity_weighted_anharmonic_linewidth_percent_of_frequency": 3.1, "cubic_forces_at_classical_thermal_displacements_percent_of_harmonic": 16, "four_phonon_percent_of_heat_carrying_phonons_scattering": 16, "tunnelling_percent_of_conductivity": 4}, "ground_state": {"method": "r²SCAN", "program": "our DFT code", "energy_above_hull_meV_per_atom": 0, "magnetic_order_without_4f_moments": "none"}, "notes_on_the_results": {"notes": ["The conductivity would be 30% higher without four-phonon scattering, and 1% lower in the relaxation-time approximation.", "Our own correction for the longest sound waves, which phono3py's mesh samples poorly, gives 7% of the conductivity.", "The grains' walls are taken to scatter every phonon. The conductivity in grains includes 0.21 W/(m K) of tunnelling, which was calculated again with the walls' scattering added to the modes' widths. The values by axis within one grain include tunnelling.", "Tunnelling isn't calculated again for the mean values without four-phonon scattering and with one isotope of each element, but is held at 0.21 W/(m K).", "By the fitted force constants, the lowest optical mode at Γ is 52 cm⁻¹, moving the atoms mostly perpendicular to c, with 82% of its kinetic energy on I and 16% on Bi; and the lowest mode of the waves that double the cell, at Z, is 26 cm⁻¹, moving the atoms mostly perpendicular to c, with 70% of its kinetic energy on Bi and 21% on Nd. Under 40 cm⁻¹ the fit can be off by tens of cm⁻¹, and can hide a weak instability. A mode can be low because its atoms are heavy, so these shares needn't show which atom is held most loosely.", "A separate calculation of its harmonic spectrum, by frozen waves, found no imaginary mode at its own wavevectors.", "The remaining notes are on the crystal's structure and ground state.", "The ground state's band edges weren't searched for again with spin–orbit coupling, so its gap with that may be too wide."]}, "run_times": {"this_property": ["Drawing of randomly displaced supercells: 1 s on 4 vCPUs (AMD EPYC).", "Our DFT code, r²SCAN single point, 82 runs: from 15 s (24 atoms, 12 k-points) to 35 s (40 atoms, 8 k-points) on 4 vCPUs (AMD EPYC), summing to 37 min.", "Our DFT code, r²SCAN single point, 12 runs: from 12 s (24 atoms, 36 k-points) to 29 s (40 atoms, 3×3×3 k-mesh) on 16 vCPUs (AMD EPYC), summing to 3.4 min.", "Our DFT code, r²SCAN DFPT permittivity and Born charges with their ground state (8 atoms, 100 k-points, 400-point k-mesh for the field's response in a reduced basis, 864-point k-mesh for the sum of the electric susceptibility): 2.2 min on 4 vCPUs (AMD EPYC).", "phono3py and FourPhonon, phonon Boltzmann transport with three-phonon scattering and randomly sampled four-phonon processes, after a fit of force constants to given forces (8 atoms, 1,125 three-phonon q-points): 2.0 min on 16 vCPUs (Intel Xeon).", "Together these used 4.1 vCPU-hours."]}}